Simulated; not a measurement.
{"formula": "Ba2B2O5", "space_group": "P2_1/c", "property": "spin–orbit splittings at the band edges", "method": {"name": "r²SCAN with spin–orbit coupling", "program": "dft", "known_error": "In our tests on 11 semiconductors with no atom heavier than tellurium, r²SCAN's split-off energies were typically 5% under the measured ones (in Carrier and Wei, arXiv:cond-mat/0403409), while its gaps are usually too narrow, and its spin splittings have had only one test against measurement (Sakano et al., arXiv:1205.3005)."}, "notes": ["The bands, and so the gap, were made self-consistent with spin–orbit coupling, with no atom moved.", "The crystal has an inversion, which with time reversal keeps every level twofold, so no band's spins are split.", "Coordinates of k are in the reciprocal axes of the conventional cell.", "The remaining notes are on the crystal's structure and ground state.", "The gap in r²SCAN is typically 20 to 30% too narrow, by our tests."], "structure": {"cell": {"a": 10.67, "b": 4.251, "c": 13.24, "beta": 105.13}, "sites": [["Ba", "4e", 0.078, 0.224, 0.4101], ["Ba", "4e", 0.4011, 0.7456, 0.8616], ["B", "4e", 0.2035, 0.1775, 0.185], ["B", "4e", 0.3232, 0.6628, 0.5706], ["O", "4e", 0.0864, 0.216, 0.1154], ["O", "4e", 0.2235, 0.7201, 0.4854], ["O", "4e", 0.2328, 0.2287, 0.7868], ["O", "4e", 0.3086, 0.0178, 0.1578], ["O", "4e", 0.4474, 0.7447, 0.0778]], "relaxed_in": "r²SCAN", "starting_structure": "a calculated one from the Materials Project"}, "values": {"r²SCAN_gap_without_the_coupling_eV": 4.39, "r²SCAN_gap_with_the_coupling_eV": 4.39, "valence_top_at": "zone-boundary point k = (0.5, 0, 0)", "conduction_bottom_at": "Γ", "valence_spin_splitting_meV": 0, "valence_spin_splitting_coefficient_α_eV_Å": 0, "conduction_spin_splitting_meV": 0, "conduction_spin_splitting_coefficient_α_eV_Å": 0}, "ground_state": {"method": "r²SCAN", "program": "dft", "energy_above_hull_meV_per_atom": 11, "magnetic_order": "none"}, "notes_on_the_results": {"notes": ["Without the coupling, neither edge is a threefold level that lies clear of the other bands, so no split-off energy is given.", "The remaining notes are on the crystal's structure and ground state.", "Another structure of this formula, one from the Materials Project in space group P2_1/c too but with its atoms arranged differently, lies 7 meV per atom below the crystal."]}, "run_times": {"this_property": ["r²SCAN+SOC single point with band energies (36 atoms, 18 k-points, with a search for the band edges over many further k-points): 34 s on 16 vCPUs (AMD EPYC)."]}}